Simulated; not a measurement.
{"formula": "Ba12Rh5Ag", "space_group": "C2/m", "property": "Bader charges", "method": {"name": "r²SCAN+rVV10, with Bader's analysis of the density", "program": "our DFT code", "known_error": "In our tests on over 100 crystals, our DFT code's and VASP's mean charges of an element differed by 0.01 e in the median, and by about 0.3 e at most, in perchlorates, where our DFT code's match a calculation with all the electrons."}, "notes": ["Sites are numbered by element in the order of the structure's list, and are given only where an element's atoms differ by 0.05 e or more.", "A Bader charge is not an oxidation state: in a salt it's usually smaller, and in an alloy it also counts how the atoms share the space.", "Our own script averages the atoms' charges, and gives any maximum of the density on a bond between two like atoms of a non-metal or metalloid to those atoms.", "Electrons between the atoms, as in an electride, count as an atom's unless the density has a maximum there."], "values": {"mean_charges_e": {"Ba": 0.82, "Rh": -1.72, "Ag": -1.28}, "charges_of_unlike_sites_e": {"Rh1": -1.68, "Rh2": -1.68, "Rh3": -1.78}, "mean_basin_volumes_Å3": {"Ba": 43.0, "Rh": 40.7, "Ag": 47.3}}, "structure": {"cell": {"a": 7.828, "b": 13.542, "c": 14.707, "beta": 100.41}, "sites": [["Ba", "4i", 0.1013, 0, 0.3827], ["Ba", "4i", 0.2983, 0, 0.8904], ["Ba", "8j", 0.14, 0.3203, 0.3828], ["Ba", "8j", 0.2047, 0.1656, 0.1088], ["Rh", "2a", 0, 0, 0], ["Rh", "4g", 0, 0.3346, 0], ["Rh", "4h", 0, 0.1665, 0.5], ["Ag", "2d", 0, 0.5, 0.5]], "relaxed_in": "r²SCAN+rVV10", "starting_structure": "a calculated one from the Alexandria database"}, "ground_state": {"method": "r²SCAN+rVV10", "program": "our DFT code", "energy_above_hull_meV_per_atom": 40, "magnetic_order": "none"}, "run_times": {"this_property": ["Our DFT code, r²SCAN+rVV10 single point with Bader charges (18 atoms, 135 k-points): 50 s on 16 vCPUs (Intel Xeon)."]}}